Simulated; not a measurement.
{"formula": "Ca3Rh2Ga4", "space_group": "C2/m", "property": "Bader charges", "method": {"name": "r²SCAN, with Bader's analysis of the density", "program": "our DFT code", "known_error": "In our tests on over 100 crystals, our DFT code's and VASP's mean charges of an element differed by 0.01 e in the median, and by about 0.3 e at most, in perchlorates, where our DFT code's match a calculation with all the electrons."}, "notes": ["Sites are numbered by element in the order of the structure's list, and are given only where an element's atoms differ by 0.05 e or more.", "A Bader charge is not an oxidation state: in a salt it's usually smaller, and in an alloy it also counts how the atoms share the space.", "Our own script averages the atoms' charges, and gives any maximum of the density on a bond between two like atoms of a non-metal or metalloid to those atoms.", "Electrons between the atoms, as in an electride, count as an atom's unless the density has a maximum there."], "values": {"mean_charges_e": {"Ca": 1.37, "Rh": -1.38, "Ga": -0.34}, "charges_of_unlike_sites_e": {"Ga1": -0.49, "Ga2": -0.19}, "mean_basin_volumes_Å3": {"Ca": 14.9, "Rh": 28.2, "Ga": 21.9}}, "structure": {"cell": {"a": 10.679, "b": 4.315, "c": 8.544, "beta": 106.55}, "sites": [["Ca", "2a", 0, 0, 0], ["Ca", "4i", 0.3844, 0, 0.6223], ["Rh", "4i", 0.3051, 0, 0.2289], ["Ga", "4i", 0.0994, 0, 0.642], ["Ga", "4i", 0.283, 0, 0.9291]], "relaxed_in": "r²SCAN", "starting_structure": "a calculated one from the Alexandria database"}, "ground_state": {"method": "r²SCAN", "program": "our DFT code", "energy_above_hull_meV_per_atom": 61, "magnetic_order": "none"}, "run_times": {"this_property": ["Our DFT code, r²SCAN single point with Bader charges (9 atoms, 480 k-points): 24 s on 16 vCPUs (Intel Xeon)."]}}